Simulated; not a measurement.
{"material": "amorphous SiO₂/largely crystalline HfO₂ with an oxide layer of 75% B and 25% Pm", "family": "dipole layers between amorphous silica and largely crystalline hafnia", "design": {"dopant": "B", "codopant": "Pm", "share": 25}, "added_cations_1e14_per_cm2": {"B": 5.44, "Pm": 1.81}, "method": "Learned potentials made this structure. NEP89 quenched the two films, and PET-MAD relaxed them, and then, with every mass set to 25 u, melted the middle of the stack at 5000 K, held it at 3200 K for 4.5 ps, cooled it to 1400 K in 9 ps and then to 100 K, and relaxed it. r²SCAN in our DFT code at 500 eV (PAW, Γ point, dipole correction) then relaxed it for up to 12 steps, towards 0.12 eV/Å. Atoms tagged 0 stayed where the potentials put them, and those tagged 2 moved as one body. The undoped stacks' and crystalline oxides' values were calculated beforehand in our DFT code, with the same PAW files. A threshold shift is the vacuum step of a blank, which is the same stack with a layer of HfO₂, less this stack's. The learned potential is poor for open 4f shells, so it melted La in place of Pm, and only the DFT relaxation tells the two apart. There Pm is trivalent, with its 4f electrons held in the core, so their levels are left out of the gap.", "check_against_measurements": "This method missed its check: for six elements, differences between mean shifts were 0.32 V off, where 0.25 was allowed and predicting no change gives 0.44. That supports a large change's direction, and not its size. The other quantities are unchecked. No measured shift was compared for B. No measured shift was compared for Pm.", "limits": "There is no silicon channel, gate metal or fixed charge, and the layer was put at the interface by hand. The potentials have no explicit long-range electrostatics. PET-MAD's energies favour large dipoles more than r²SCAN's do, so it probably exaggerates differences between layers. The slab's free faces can set its gap. The melt's height is fixed by an assumed volume for each oxide, which the added thickness mostly repeats.", "note": "This is one small glass. Its step scatters from glass to glass by 0.6 to 1.2 V, depending on the layer, so only the mean of many is a prediction. A state's shares are as our DFT code divides it among the atoms, and another division would give other shares.", "caution": "Some of these results are doubtful; see the notes after them.", "zero_of_the_shifts": "The blank only adds HfO₂ to HfO₂, which should shift nothing, yet its vacuum step lies 0.26 ± 0.05 V from that of the stack with no layer, for an unknown cause. So the zero of these shifts is unsure by about that much, and those from the blank were mostly more negative than the measured ones.", "threshold_shift_of_all_cells_V": {"mean": -0.311, "standard_error": 0.077, "cells": 128, "mean_from_the_stack_with_no_layer": -0.047}, "r2SCAN": {"vacuum_step_hafnia_less_silica_eV": -0.65, "slab_gap_eV": 4.311, "highest_filled_state_shares": {"O": 0.95, "Si": 0.0, "Hf": 0.04, "B": 0.01, "Pm": 0.0}, "lowest_empty_state_shares": {"O": 0.41, "Si": 0.0, "Hf": 0.56, "B": 0.0, "Pm": 0.02}, "threshold_shift_V": -0.441, "largest_force_left_eV_per_angstrom": 0.053, "dopants": {"B": {"effective_coordination_number": 3.1, "oxygen_bond_angstrom": 1.394, "share_of_its_oxygens_on_Si": 0.12, "share_of_its_oxygens_on_Hf": 0.62}, "Pm": {"effective_coordination_number": 6.38, "oxygen_bond_angstrom": 2.388, "share_of_its_oxygens_on_Si": 0.0, "share_of_its_oxygens_on_Hf": 0.77}}, "Si_O_Si_bridges": 47, "oxygens_on_one_Si": 2, "O_O_bonds": 0}, "structure_from_the_learned_potentials": {"cell_angstrom": [10.5, 10.5, 29.0], "elements": "O O O Si O O Si Si O O O O O O Si O O Si Si O O O Si O O Si Si Si Si O O O Si Si O O O O O O O O O Si O Si O O O O O O Si Si Si O Si O Si O Si O O Si O Si Si O O O O O O O Hf Hf O O O Hf O O O Hf O Hf Hf O O O O Hf O Hf O O Hf O Hf O Hf O O Hf O Hf O O O O O O Hf O O O O Hf Hf Hf O O O O O Hf O Hf O O O Hf Hf Hf O O Hf O Hf O O O O O B B O O Pm O O B B B O O O O O Pm O B O O", "tags": "01010100010011000111100111110000001010000111001100110011100000001111001121211112211112222111111121111222212212222111221122211112121121122122112111111111111111111111", "positions_angstrom": [[1.491, 1.993, 8.848], [2.246, 4.156, 10.409], [9.067, 2.102, 5.343], [4.854, 9.032, 11.576], [9.126, 8.83, 7.5], [2.577, 6.016, 12.23], [10.117, 4.784, 8.224], [3.852, 3.66, 6.512], [1.049, 8.034, 7.567], [5.139, 8.153, 10.262], [8.272, 7.332, 5.5], [5.706, 0.946, 8.07], [7.402, 2.172, 9.754], [0.335, 10.12, 9.08], [5.2, 6.271, 7.126], [8.322, 10.027, 5.305], [3.523, 3.583, 8.072], [0.708, 0.972, 9.847], [2.095, 4.498, 11.996], [0.501, 4.371, 12.297], [0.87, 7.292, 15.865], [2.605, 4.09, 5.599], [10.39, 8.672, 8.503], [1.717, 0.683, 11.103], [9.311, 6.29, 11.83], [8.452, 2.146, 10.993], [7.613, 9.95, 11.486], [9.706, 4.762, 11.397], [1.323, 4.971, 5.974], [8.034, 4.657, 5.696], [4.728, 7.453, 6.12], [4.507, 6.543, 8.574], [7.152, 0.854, 8.821], [3.943, 8.838, 6.416], [2.593, 7.699, 10.147], [4.949, 4.838, 6.422], [10.059, 4.749, 9.816], [9.481, 3.463, 7.52], [6.614, 1.457, 5.624], [8.233, 0.871, 7.602], [0.058, 4.29, 5.234], [7.34, 10.098, 9.864], [2.905, 3.622, 13.106], [3.915, 7.872, 9.22], [1.112, 4.947, 7.602], [1.286, 8.006, 5.954], [9.906, 1.699, 10.443], [3.735, 2.19, 10.28], [4.82, 10.1, 5.989], [6.773, 6.34, 7.387], [8.568, 3.627, 11.65], [10.05, 7.737, 9.771], [9.26, 3.594, 5.903], [5.319, 1.043, 6.479], [2.715, 3.021, 9.332], [3.649, 8.372, 12.48], [3.283, 1.052, 11.319], [9.29, 6.03, 7.585], [9.034, 8.709, 5.876], [0.013, 8.662, 5.226], [8.076, 6.075, 6.503], [2.578, 8.879, 5.566], [1.52, 6.485, 5.477], [8.101, 0.973, 5.979], [6.28, 9.38, 12.276], [2.402, 7.546, 11.764], [9.891, 7.762, 11.378], [0.863, 8.012, 12.064], [3.565, 8.89, 7.995], [4.25, 2.17, 6.083], [4.257, 10.365, 10.935], [8.838, 8.929, 11.779], [6.888, 5.388, 23.067], [10.048, 3.448, 18.858], [4.176, 5.625, 23.167], [4.005, 9.523, 19.237], [9.849, 1.086, 17.167], [0.167, 10.376, 19.556], [8.116, 4.602, 17.392], [4.293, 1.722, 23.207], [8.2, 0.274, 23.209], [7.443, 9.851, 15.292], [7.764, 2.138, 18.108], [9.348, 8.756, 19.421], [7.41, 7.586, 16.066], [6.958, 7.316, 22.381], [1.394, 3.581, 21.598], [5.255, 7.338, 23.6], [10.474, 3.506, 23.186], [5.837, 0.255, 19.655], [4.06, 2.36, 14.882], [8.869, 2.69, 16.466], [10.341, 8.653, 17.714], [1.187, 10.435, 17.493], [8.268, 1.38, 20.855], [1.57, 1.952, 17.891], [9.551, 9.096, 23.002], [7.981, 10.129, 18.77], [3.872, 5.477, 19.327], [4.869, 3.501, 19.503], [9.464, 1.545, 19.224], [8.017, 8.074, 23.774], [8.303, 6.198, 21.236], [9.166, 5.125, 22.761], [5.683, 1.972, 21.774], [1.286, 3.998, 17.616], [2.707, 2.132, 22.125], [4.886, 5.412, 21.352], [2.294, 8.9, 18.384], [2.322, 5.038, 22.604], [2.971, 0.014, 23.366], [8.475, 9.029, 21.292], [6.378, 3.894, 21.619], [2.959, 0.802, 19.95], [3.221, 9.233, 21.097], [3.272, 3.548, 16.826], [10.25, 6.785, 23.247], [4.166, 8.952, 22.836], [6.347, 7.295, 17.813], [3.503, 2.107, 18.547], [4.624, 3.673, 23.682], [5.484, 0.033, 23.327], [8.011, 3.312, 22.665], [7.424, 4.159, 19.938], [10.471, 7.172, 19.944], [9.121, 5.355, 19.421], [2.32, 3.837, 19.631], [9.378, 1.817, 22.544], [7.122, 2.271, 15.369], [0.198, 0.368, 23.154], [5.168, 2.284, 17.132], [6.432, 3.658, 18.168], [6.82, 0.132, 21.701], [1.305, 7.174, 18.286], [3.577, 0.285, 17.483], [2.869, 7.366, 23.062], [1.68, 0.236, 21.633], [7.794, 4.396, 14.769], [1.286, 6.843, 21.855], [5.791, 8.786, 21.434], [0.299, 1.899, 21.03], [10.432, 4.969, 21.109], [0.828, 8.812, 21.97], [4.689, 7.552, 19.036], [4.422, 3.19, 16.078], [3.49, 2.507, 13.644], [5.935, 9.424, 17.755], [5.524, 4.089, 15.635], [5.519, 0.409, 15.714], [9.416, 8.426, 15.139], [2.57, 5.714, 17.743], [6.639, 10.171, 18.717], [8.081, 8.709, 15.51], [6.759, 3.631, 15.156], [3.578, 1.36, 12.888], [7.952, 0.963, 12.012], [10.456, 5.678, 17.857], [5.529, 5.502, 17.969], [0.032, 3.754, 16.017], [9.344, 5.94, 15.664], [0.964, 9.706, 15.667], [0.291, 8.509, 15.63], [2.384, 6.592, 20.137], [7.991, 7.152, 18.841]]}, "structure_after_r2SCAN": {"cell_angstrom": [10.5, 10.5, 29.0], "elements": "O O O Si O O Si Si O O O O O O Si O O Si Si O O O Si O O Si Si Si Si O O O Si Si O O O O O O O O O Si O Si O O O O O O Si Si Si O Si O Si O Si O O Si O Si Si O O O O O O O Hf Hf O O O Hf O O O Hf O Hf Hf O O O O Hf O Hf O O Hf O Hf O Hf O O Hf O Hf O O O O O O Hf O O O O Hf Hf Hf O O O O O Hf O Hf O O O Hf Hf Hf O O Hf O Hf O O O O O B B O O Pm O O B B B O O O O O Pm O B O O", "tags": "01010100010011000111100111110000001010000111001100110011100000001111001121211112211112222111111121111222212212222111221122211112121121122122112111111111111111111111", "positions_angstrom": [[1.491, 1.993, 8.848], [2.191, 4.254, 10.298], [9.067, 2.102, 5.343], [4.847, 9.072, 11.554], [9.126, 8.83, 7.5], [2.538, 6.082, 12.165], [10.117, 4.784, 8.224], [3.852, 3.66, 6.512], [1.049, 8.034, 7.567], [5.106, 8.181, 10.245], [8.272, 7.332, 5.5], [5.706, 0.946, 8.07], [7.421, 2.183, 9.727], [0.315, 10.126, 9.075], [5.2, 6.271, 7.126], [8.322, 10.027, 5.305], [3.523, 3.583, 8.072], [0.711, 0.97, 9.852], [2.043, 4.582, 11.886], [0.471, 4.412, 12.23], [0.885, 7.932, 15.585], [2.605, 4.09, 5.599], [10.39, 8.672, 8.503], [1.748, 0.644, 11.072], [9.271, 6.328, 11.814], [8.452, 2.156, 10.984], [7.593, 9.968, 11.482], [9.65, 4.794, 11.388], [1.323, 4.971, 5.974], [8.034, 4.657, 5.696], [4.728, 7.453, 6.12], [4.507, 6.543, 8.574], [7.152, 0.854, 8.821], [3.943, 8.838, 6.416], [2.553, 7.734, 10.107], [4.949, 4.838, 6.422], [9.997, 4.764, 9.805], [9.481, 3.463, 7.52], [6.614, 1.457, 5.624], [8.233, 0.871, 7.602], [0.058, 4.29, 5.234], [7.326, 10.1, 9.854], [2.872, 3.674, 12.905], [3.897, 7.869, 9.213], [1.112, 4.947, 7.602], [1.286, 8.006, 5.954], [9.922, 1.707, 10.466], [3.695, 2.262, 10.307], [4.82, 10.1, 5.989], [6.773, 6.34, 7.387], [8.537, 3.638, 11.644], [10.042, 7.73, 9.754], [9.26, 3.594, 5.903], [5.319, 1.043, 6.479], [2.686, 3.052, 9.322], [3.596, 8.45, 12.417], [3.292, 1.08, 11.316], [9.29, 6.03, 7.585], [9.034, 8.709, 5.876], [0.013, 8.662, 5.226], [8.076, 6.075, 6.503], [2.578, 8.879, 5.566], [1.52, 6.485, 5.477], [8.101, 0.973, 5.979], [6.279, 9.357, 12.25], [2.36, 7.612, 11.726], [9.864, 7.789, 11.357], [0.824, 8.061, 12.043], [3.565, 8.89, 7.995], [4.25, 2.17, 6.083], [4.332, 10.448, 10.926], [8.826, 8.957, 11.745], [6.815, 6.092, 22.667], [10.005, 4.096, 18.369], [4.103, 6.33, 22.767], [3.962, 10.181, 18.857], [9.812, 1.783, 16.756], [0.123, 11.078, 19.145], [8.087, 5.38, 17.072], [4.22, 2.427, 22.807], [8.127, 0.978, 22.809], [7.459, 10.409, 14.895], [7.72, 2.836, 17.68], [9.316, 9.441, 19.041], [7.405, 8.138, 15.652], [6.884, 8.02, 21.981], [1.321, 4.286, 21.198], [5.181, 8.042, 23.2], [10.401, 4.21, 22.786], [5.823, 0.917, 19.266], [4.163, 2.71, 14.679], [8.869, 3.432, 16.087], [10.253, 9.349, 17.296], [1.053, 11.134, 17.079], [8.192, 2.091, 20.463], [1.61, 2.604, 17.414], [9.477, 9.8, 22.602], [7.993, 10.871, 18.396], [3.82, 6.176, 18.933], [4.855, 4.209, 19.175], [9.388, 2.234, 18.838], [7.944, 8.778, 23.374], [8.23, 6.902, 20.836], [9.093, 5.829, 22.361], [5.61, 2.676, 21.374], [1.309, 4.669, 17.19], [2.634, 2.836, 21.725], [4.813, 6.117, 20.952], [2.248, 9.636, 17.941], [2.249, 5.742, 22.204], [2.898, 0.719, 22.966], [8.402, 9.733, 20.892], [6.305, 4.598, 21.219], [2.902, 1.497, 19.545], [3.138, 9.936, 20.705], [3.278, 4.208, 16.37], [10.176, 7.489, 22.847], [4.093, 9.656, 22.436], [6.325, 7.924, 17.388], [3.513, 2.779, 18.166], [4.55, 4.377, 23.281], [5.411, 0.737, 22.927], [7.938, 4.017, 22.265], [7.441, 4.83, 19.589], [10.436, 7.874, 19.537], [9.089, 6.065, 19.028], [2.271, 4.524, 19.212], [9.304, 2.521, 22.144], [7.138, 2.878, 14.985], [0.125, 1.072, 22.754], [5.216, 3.064, 16.813], [6.432, 4.387, 17.863], [6.747, 0.837, 21.301], [1.29, 7.874, 17.845], [3.811, 0.976, 17.178], [2.796, 8.07, 22.662], [1.606, 0.94, 21.233], [7.875, 4.986, 14.505], [1.213, 7.547, 21.455], [5.718, 9.491, 21.034], [0.219, 2.612, 20.621], [10.366, 5.663, 20.699], [0.755, 9.516, 21.57], [4.643, 8.211, 18.601], [4.464, 3.797, 15.708], [3.512, 2.644, 13.5], [6.021, 10.027, 17.406], [5.496, 4.673, 15.083], [5.694, 1.113, 15.597], [9.42, 8.946, 14.758], [2.553, 6.397, 17.328], [6.652, 10.819, 18.37], [8.077, 9.268, 15.104], [6.771, 4.231, 14.759], [3.576, 1.418, 12.876], [7.925, 0.981, 11.99], [10.447, 6.36, 17.496], [5.462, 6.153, 17.531], [0.024, 4.495, 15.611], [9.324, 6.599, 15.423], [0.916, 10.342, 15.268], [0.267, 9.128, 15.295], [2.338, 7.298, 19.734], [7.952, 7.858, 18.444]]}, "notes_on_the_results": {"known_limit": "Where our DFT code holds a lanthanide's 4f shell in the core, it uses pslibrary's PAW files with an added f projector. That projector was set by agreement with VASP, so a repeat in VASP isn't wholly independent. "}, "run_times": ["melt and quench of 2 cells with the learned potential PET-MAD, 64 runs (164 atoms): 3,337 to 7,454 s each on 4 vCPUs (AMD EPYC).", "r²SCAN relaxation in our DFT code, 128 runs (164 atoms): 127 to 736 s each on 16 vCPUs (AMD EPYC, Intel Xeon).", "HSE06 single point in our DFT code, 4 runs (164 atoms): 388 to 731 s each on 16 vCPUs (AMD EPYC, Intel Xeon)."]}